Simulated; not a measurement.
{"formula": "Ba3WO5Cl2", "space_group": "Cmcm", "property": "electric field gradients and quadrupole couplings", "method": {"name": "r²SCAN", "program": "dft", "known_error": "In our tests on 74 crystals, 83 quadrupole couplings of various elements lay typically 10% from the measured ones, and within 25% four times in five, though small ones can be far off."}, "notes": ["The gradients are for atoms at rest. Vzz is the tensor's principal value of largest size. A coupling is the size of eQVzz/h, for the isotope's tabulated quadrupole moment Q (Stone, IAEA, INDC(NDS)-0833, 2021). A site's number counts its element's sites in the structure's order.", "Spin–orbit coupling is left out, which can move the gradients at and beside W. In our tests it moved some heavy elements' by next to nothing, and Bi's in Bi₂Se₃ by over half.", "We haven't compared a gradient at W with measurement, so the known error doesn't cover it.", "The remaining notes are on the crystal's structure and ground state.", "In a wide-gap oxide of Ti, V, Nb, Ta, Mo or W, the gap in r²SCAN is typically 0 to 15% below the measured edge of absorption, by our tests."], "caution": "Some of these results are doubtful; see the notes after them.", "values": {"sites": {"Ba1": {"Vzz_1e21_V_per_m2": -4.28, "asymmetry": 0.83, "isotope": "137Ba", "quadrupole_coupling_size_MHz": 24.4, "highest_NQR_line_MHz": 13.5}, "Ba2": {"Vzz_1e21_V_per_m2": 7.02, "asymmetry": 0.87, "isotope": "137Ba", "quadrupole_coupling_size_MHz": 40.0, "highest_NQR_line_MHz": 22.4}, "W": {"Vzz_1e21_V_per_m2": 38.6, "asymmetry": 0.04}, "O1": {"Vzz_1e21_V_per_m2": 0.97, "asymmetry": 0.73, "isotope": "17O", "quadrupole_coupling_size_MHz": 0.602, "highest_NQR_line_MHz": 0.166}, "O2": {"Vzz_1e21_V_per_m2": 2.91, "asymmetry": 0.57, "isotope": "17O", "quadrupole_coupling_size_MHz": 1.8, "highest_NQR_line_MHz": 0.512}, "Cl1": {"Vzz_1e21_V_per_m2": -3.8, "asymmetry": 0.91, "Vzz_axis": "towards a neighbouring O", "isotope": "35Cl", "quadrupole_coupling_size_MHz": 7.51, "highest_NQR_line_MHz": 4.24}, "Cl2": {"Vzz_1e21_V_per_m2": -2.59, "asymmetry": 0.86, "Vzz_axis": "along a", "isotope": "35Cl", "quadrupole_coupling_size_MHz": 5.12, "highest_NQR_line_MHz": 2.86}}}, "structure": {"cell": {"a": 5.816, "b": 13.822, "c": 11.526}, "sites": [["Ba", "4c", 0, 0.0933, 0.25], ["Ba", "8f", 0, 0.3478, 0.0428], ["W", "4c", 0, 0.7563, 0.25], ["O", "4c", 0, 0.8825, 0.25], ["O", "16h", 0.2229, 0.2792, 0.637], ["Cl", "4a", 0, 0, 0], ["Cl", "4c", 0, 0.5065, 0.25]], "relaxed_in": "r²SCAN", "starting_structure": "a calculated one from the Materials Project"}, "ground_state": {"method": "r²SCAN", "program": "dft", "energy_above_hull_meV_per_atom": 0, "magnetic_order": "none"}, "notes_on_the_results": {"notes": ["By Löwdin's projections, Cl1's p orbital along the axis of Vzz holds 1.87 electrons, and the two across it 1.83 each on average; Cl2's p orbital along the axis of Vzz holds 1.84 electrons, and the two across it 1.83 each on average. These counts move charge from anions to cations, so they compare only between sites with like neighbours, and to about 0.03 electron. In our tests an imbalance of under 0.2 electron followed the gradient poorly.", "Where the asymmetry is near 1, Vzz's sign and axis say little."]}, "run_times": {"this_property": ["r²SCAN single point with electric field gradients (22 atoms, 120 k-points): 12 s on 16 vCPUs (AMD EPYC).", "r²SCAN single point (22 atoms, 120 k-points): 14 s on 16 vCPUs (AMD EPYC).", "Together these used 6.9 vCPU-minutes."]}}